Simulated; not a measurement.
{"formula": "Ba4MnPa3O12", "space_group": "Im-3m", "property": "magnetic ordering temperature, exchange couplings and magnons", "method": {"name": "r²SCAN linear response, with a classical Monte Carlo", "program": "The DFT code and UppASD 6.0.2", "known_error": "For each of ten metals of 3d elements in our tests, it gave too high an ordering temperature, by a factor of up to two, and for SrFeO₃ by four."}, "notes": ["The spins are turned slightly, with all the electrons free to relax, and the energy is mapped on E = −Σ J e·e over pairs of unit vectors, so a positive J favours parallel spins.", "The response is on a k-mesh of 343 points, with 212 empty bands and a smearing of 0.1 eV.", "The Curie–Weiss temperature is much rougher than an ordering temperature, and can have the wrong sign where couplings compete.", "The remaining notes are on the crystal's structure and ground state.", "Few compounds of Pa have been made, so a missing competing phase is likelier than usual.", "Without a U, r²SCAN can turn an insulating oxide or halide with moments into a metal.", "r²SCAN can give a metal moments that are too large, or that the real one lacks, and can choose the wrong order."], "caution": "Some of these results are doubtful; see the notes after them.", "structure": {"cell": {"a": 8.783}, "sites": [["Ba", "8c", 0.25, 0.25, 0.25], ["Mn", "2a", 0, 0, 0], ["Pa", "6b", 0, 0.5, 0.5], ["O", "12d", 0.25, 0, 0.5], ["O", "12e", 0.2558, 0, 0]], "relaxed_in": "r²SCAN", "starting_structure": "a calculated one from the Alexandria database"}, "values": {"curie_temperature_K": null}, "ground_state": {"method": "r²SCAN", "program": "dft", "energy_above_hull_meV_per_atom": 84, "magnetic_order": "ferromagnetic"}, "notes_on_the_results": {"notes": ["Because of the f moments of Pa, none of the figures below is given as a value.", "An oxide or a halide without a gap is often a false metal, whose couplings can be far from the real crystal's.", "In this calculation it is a metal. Its spins are Mn 5.99 μB, with what they induce around them. The moment on Pa (0.27 μB) counts as induced, and not as a spin. Spin–orbit coupling is left out, and the functional describes the f moments of Pa badly, so what follows may be far from the truth.", "The chief couplings in meV, each with the first atom's number of such neighbours: Mn–Mn +0.28 (8 at 7.61 Å), +1.01 (6 at 8.78 Å).", "All of one atom's couplings add up to: Mn +7.39 meV. The model fades them out between 7 and 14 Å, and each sum is of the faded ones, though the chief couplings are given whole.", "In the model this order is stable against every small turn, so no spiral, canting or other order lies lower.", "In a classical Monte Carlo (UppASD) it orders at 23 K, against 29 K in mean field. The order's stiffness depends on distant couplings, which fade out of the model between 7 and 14 Å, so the Monte Carlo's figure is rough. The Curie–Weiss temperature is +29 K.", "Magnons, by UppASD's linear spin-wave theory without anisotropy: their band is 4.2 meV wide, and the stiffness D of ħω = Dq² is 29 meV Å². That is an exchange stiffness A of 0.21 pJ/m. But the long waves depend too much on distant couplings for that to be given as a value. The higher magnons would be broadened by the electrons' spin flips.", "The remaining notes are on the crystal's structure and ground state.", "The Mn ions lie on a symmetry axis and, by a rough count from the net moment, may have their d level partly filled. Uniform strains that split it led to no clearly lower state, but no run started from a Jahn–Teller distortion that alternates from ion to ion. So r²SCAN could have missed a gap that needs such a distortion, or an order of the orbitals or charges.", "The ground state's Fermi level lies about 0.1 eV above a gap of about 1.6 eV, with 1 electron between them for every 20 atoms, and about 0.2 eV below a gap of about 0.5 eV, with 2 holes between them for every 20 atoms. A functional without exact exchange, or a high symmetry, can spread out a carrier that the real crystal traps. r²SCAN puts the filled 5f levels of protactinium too high and the empty ones too low, which can close a gap, and then makes its magnetic order unreliable."]}, "run_times": {"this_property": ["r²SCAN single point with exchange couplings (20 atoms, 7×7×7 k-mesh, spin-polarised): 11 min on 16 vCPUs (Intel Xeon).", "UppASD, classical Heisenberg Monte Carlo temperature scan with the model's ground state and spin waves (1 spin and 13 couplings per cell, supercells of some thousands of spins): 15 s on 16 vCPUs (Intel Xeon).", "Together these used 3.0 vCPU-hours."]}}